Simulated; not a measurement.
{"formula": "Fe2(CO3)3", "space_group": "R3", "property": "refractive index and optical absorption", "method": {"name": "r²SCAN+U by independent particles, moved to HSE06's gap, without excitons, local fields, phonons or spin–orbit coupling", "program": "dft", "known_error": "We have no test on magnets, and in our tests on 54 other crystals with direct gaps over 1.2 eV, it missed the refractive index measured below the gap by 3% on average."}, "notes": ["In a magnet one shift for all transitions is crude, and those within an ion's own shell, which colour many such crystals, are missing.", "The onsets share the error of HSE06's gap. In our tests on 44 magnetic insulators of 3d metals, HSE06 missed the measured gap, mostly an edge of absorption, by 0.7 eV on average, and was usually too wide.", "The remaining notes are on the crystal's structure and ground state.", "In our tests on oxides, the gap in r²SCAN with a U missed measured ones by 0.5 eV on average, and was about as often too wide as too narrow.", "r²SCAN+U can choose the wrong magnetic order, or give one to a crystal that really has none."], "structure": {"cell": {"a": 12.268, "c": 7.663}, "sites": [["Fe", "3a", 0, 0, 0], ["Fe", "9b", 0.0417, 0.4584, 0.8715], ["C", "9b", 0.005, 0.2003, 0.8493], ["C", "9b", 0.1812, 0.1304, 0.3294], ["O", "9b", 0.053, 0.3733, 0.4257], ["O", "9b", 0.0516, 0.8176, 0.3251], ["O", "9b", 0.0888, 0.5184, 0.6264], ["O", "9b", 0.1476, 0.0639, 0.8316], ["O", "9b", 0.1508, 0.0567, 0.1941], ["O", "9b", 0.2106, 0.0949, 0.4694]], "relaxed_in": "r²SCAN+U (U = 2.5 eV on Fe)", "starting_structure": "a calculated one from the Materials Project"}, "values": {"refractive_index_at_long_wavelengths": 1.81, "electronic_permittivity": 3.28, "refractive_index_at_589_nm": 1.88, "birefringence_at_long_wavelengths": 0.003, "birefringence_at_589_nm": 0.007, "abbe_number": 14, "onset_of_direct_absorption_at_1_per_μm_eV": 3.47, "onset_above_band_gap_eV": 0.0, "onset_of_direct_absorption_at_10_per_μm_eV": 3.6, "direct_absorption_at_589_nm_per_μm": 0, "efficiency_of_an_ideal_solar_cell_0.5_μm_thick_by_direct_absorption_percent": 1.4}, "ground_state": {"method": "r²SCAN+U", "program": "dft", "energy_above_hull_meV_per_atom": 55, "magnetic_order": "antiferromagnetic"}, "notes_on_the_results": {"notes": ["Every transition is moved up by 1.12 eV, which makes the least direct gap 3.47 eV, as in HSE06. That is also its band gap.", "The transition across r²SCAN+U's least direct gap is weak: its Kane energy 2|p|²/m is 0.02 eV, as a mean over polarisations (0.03 across c and 0.01 along c). No transition at that point up to 3.0 eV higher has a mean Kane energy of 1 eV.", "Up to 10 eV, the mean ε₂, smoothed by 0.1 eV, has peaks of 2.5 at 4.2 eV, 3.1 at 5.0 eV, 2.3 at 6.0 eV and 2.6 at 9.3 eV."]}, "run_times": {"this_property": ["HSE06 single point with band energies (56 atoms, 2×2×2 k-mesh, bands at 3 k-points, spin-polarised): 99 s on 32 vCPUs (AMD EPYC).", "r²SCAN+U single point with independent-particle optics (56 atoms, 54 k-points, 386 bands, k·p interpolation between the k-points, spin-polarised): 2.6 min on 16 vCPUs (AMD EPYC).", "r²SCAN+U single point with independent-particle optics (56 atoms, 54 k-points, 1 k-point for the optics, 116 empty bands, spin-polarised): 3.6 min on 16 vCPUs (AMD EPYC).", "Together these used 2.5 vCPU-hours."]}}